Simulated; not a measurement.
{"formula": "LiSi", "space_group": "I4_1/a", "property": "relaxed structure and formation energy", "method": {"name": "r²SCAN", "program": "dft", "known_error": "On alloys and other crystals with few anions or none in our tests, it missed measured formation enthalpies by 0.05 eV per atom and volumes by 1.5% on average. Its competing phases and elements may have used one too. Put on one zero, their energies agreed within 0.13 meV per atom in nine of ten, but about one magnetic run in fifty ended in another state."}, "notes": ["A learned potential took the relaxation's first steps, and DFT finished it. No distortion of lower symmetry was looked for, except any that an order of spins or orbitals brings, so the crystal may be unstable against one.", "The hull is built from a list of measured and predicted phases of these elements, in the same method. Most of those were relaxed by a learned potential and then loosely by DFT, which in a few left the potential's cell as it was.", "The formation energy is relative to bcc Li and diamond Si."], "caution": "Some of these results are doubtful; see the notes after them.", "structure": {"origin_choice": 2, "cell": {"a": 9.312, "c": 5.741}, "sites": [["Li", "16f", 0.0806, 0.1147, 0.446], ["Si", "16f", 0.1109, 0.0466, 0.9052]], "relaxed_in": "r²SCAN", "before_relaxation": {"source": "a measured one from the Crystallography Open Database", "space_group": "I4_1/a", "origin_choice": 2, "cell": {"a": 9.353, "c": 5.743}, "sites": [["Li", "16f", 0.082, 0.115, 0.442], ["Si", "16f", 0.1109, 0.0474, 0.9059]]}}, "values": {"formation_energy_eV_per_atom": -0.208, "energy_above_hull_meV_per_atom": 0, "cohesive_energy_eV_per_atom": 3.33, "band_gap_eV": 0.0, "states_at_fermi_level_per_eV_per_atom": 0.008, "unenhanced_sommerfeld_coefficient_mJ_per_K2_per_mol_of_atoms": 0.018, "density_g_per_cm3": 1.87, "volume_Å3_per_atom": 15.56, "magnetic_order": "none", "dimensions_of_bonding": 3, "is_polar": false, "nearest_neighbours_Å": {"Si–Si": 2.41, "Li–Si": 2.62}, "neighbours": {"Li": "8 Si at 2.62 to 3.25 Å and 6 Li at 2.68 to 3.05 Å", "Si": "3 Si (2 at 2.41 and 1 at 2.49 Å) and 8 Li at 2.62 to 3.25 Å"}, "lowest_mixture_of_other_formulas": [{"formula": "Li12Si7", "space_group": "Pnma", "share_of_atoms": 0.792, "formation_energy_eV_per_atom": -0.26, "structure_is_from": "the Materials Project"}, {"formula": "Si", "share_of_atoms": 0.208}], "energy_above_that_mixture_meV_per_atom": -1}, "measured": ["Measured at 293 K: a = 9.353 Å and c = 5.743 Å (Evers et al., European Journal of Solid State and Inorganic Chemistry 34, 773, 1997; COD 4030885). The relaxed volume is 0.9% smaller. In the measured cell, the relaxed fractional coordinates put every atom within 0.03 Å of its measured place.", "The measured enthalpy of formation is −0.19 eV per atom, at 298 K, from hydrogen sorption equilibria, taken here to be of the form with space group I4_1/a (Taubert, thesis, 2017).", "The measured standard entropy is 21.6 J/(K·mol of atoms), at 298 K, from the measured heat capacity (Taubert, thesis, 2017).", "A measured enthalpy of formation is usually for about 298 K, and from the elements in their standard states. It includes zero-point motion and the heat that the compound and its elements take up from 0 K, which a calculated formation energy leaves out.", "Measured: density 1.852 g/cm³.", "Measured: formation enthalpy -37 kJ/mol (at 298 K, from hydrogen sorption equilibria).", "Measured: volume 15.70 Å³/atom (293 K, diffraction)."], "notes_on_the_results": {"notes": ["The states at the Fermi level are averaged over about 0.1 eV. The mesh of k-points doesn't resolve so few, so they and the Sommerfeld coefficient are only rough.", "Another structure of this formula, one built by analogy with a form of NaSi, in space group C2/c, lies 76 meV per atom above the crystal.", "The relaxed crystal is itself among the listed phases, one from the Materials Project, and the Materials Project or the COD lists a sample in its space group.", "No moments survive from a start with parallel spins.", "Any gap is under 0.05 eV, as the valence and conduction bands touch or nearly do. They are at most 0.03 eV apart.", "Its bands, in r²SCAN, touch or overlap only slightly, and that functional can close a real gap."]}, "run_times": {"relaxation_and_ground_state": ["r²SCAN single point, 4 runs (16 atoms): from 5 s (45 k-points, light settings) to 7 s (45 k-points, spin-polarised, light settings) on 4 vCPUs, summing to 26 s.", "r²SCAN relaxation (16 atoms, 160 k-points, 6 steps): 7 s on 16 vCPUs (AMD EPYC).", "r²SCAN single point with band energies, 2 runs (16 atoms, 96 k-points): 8 s (bands at 92 k-points) and 11 s (bands at 415 k-points) on 16 vCPUs.", "r²SCAN single point with band energies (16 atoms, 96 k-points, bands at 13 k-points): 6 s on 4 vCPUs (AMD EPYC).", "Together these used 9.1 vCPU-minutes."]}}